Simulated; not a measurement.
{"film": "amorphous SiO₂ of low density", "guest": "Os", "charge": "0", "method": "Plane-wave PAW DFT in our DFT code, at Γ, in fixed periodic cells with one added atom of the guest. Many starts were proposed by a learned potential, and r²SCAN found every structure here, with a cutoff of 330 eV, coarse grids and a held total spin. Energies are single points at those structures, with a free spin and the program's search for lower electronic states, in r²SCAN, r²SCAN+rVV10 and PBEsol at 570 eV, and in HSE06 and DD-PBE0 at 510 eV. (The cutoffs are smooth, and the program's warnings quote their upper ends, 10% higher.) Another method may prefer another site, spin or path than r²SCAN's. DD-PBE0 is PBE0 with 1/ε∞ of exact exchange, here 0.51. A full shell with a wide gap was tested for a magnetic state only in r²SCAN. There is no spin–orbit coupling, and no thermal or zero-point term. A cell's highest filled and lowest empty Kohn–Sham levels are given where they lie at the guest, shifted for its images, which can put them outside the gap.", "cells": "The film is modelled by 5 periodic cells, with no surface, which were chosen from 12 for a low energy and a wide gap. Each was built from chosen groups, with no dangling bond, by Wooten, Winer and Weaire's bond switching on our own rough springs, at a chosen 1.8 g/cm³, so its chemistry is assumed, and a deposited film has more defects. The learned potential PET-MAD-S 1.6 then relaxed each, with or without a brief anneal, and kept whichever of 60 or more local disturbances lowered it, and r²SCAN+rVV10 relaxed it to zero stress. This record uses 2 of them.", "check_against_measurements": "This film and charge haven't been checked. In the method's main check, which it missed, singly charged ions' barriers in SiO₂ and As₂Se₃ were about a quarter too low. Six looser comparisons were from 56% too low to 31% too high, and four disputed or doubtful measurements were missed by factors of 2 to 9.", "known_errors": "Cells' barriers scatter by a median 21% of their mean. A missed chain leaves a barrier too high, and a missed site too low. Searched twice as hard from another seed, 11 barriers under 2.8 eV moved by a mean of 7% (37% at worst). Higher ones are usually too high: 11 moved by a mean of 12% (39% at worst), mostly downwards. The RPA, at r²SCAN's structures, differed from 113 full shells' barriers by a mean of 4%, and VASP's r²SCAN from 14 barriers by 1%. In cells four times as large, 9 barriers at charge +1 moved by a mean of 1.4%, and 3 other saddles weren't found again. Real films have rarer and deeper traps, and other defects, than a few small cells do.", "film_alone": {"atoms_in_a_cell": {"Si": 36, "O": 72}, "density_g_per_cm3": 1.97, "r²SCAN_permittivity_at_Γ_as_a_median_of_three_cells": {"static": 3.31, "optical": 1.98}, "gap_at_Γ_eV": {"r²SCAN": 6.48, "r²SCAN+rVV10": 6.36, "PBEsol": 5.73, "HSE06": 7.53, "DD-PBE0": 10.99}}, "definitions": "A cell's barrier is the highest top on the lowest chain of hops found that takes the guest from its lowest site to a site at least 10 Å away, and counts from the lowest site. The search, in r²SCAN, pulled the guest from the low sites in many directions, ran elastic bands between some of them, converged the saddles that mattered, and relaxed to both sides of each. The other methods were run only at the first site and r²SCAN's one or two highest tops, so they can miss their own highest. It's that atom's own barrier, with no field and no other defect. The charge is the whole cell's, and the barrier has no correction for its images. The film's strain energy is that of its atoms as they stand, with the guest taken away, over the untouched film. Its lasting change compares the last site with the first, each emptied and relaxed. Two of the film's atoms count as bonded up to 0.33 Å over their covalent radii's sum, unless both are Si, Ge, B or P and they share two or more N, O or C neighbours. A bond is listed as broken or made only if their distance also changes by over 0.5 Å, and a metal's contacts with metals, Si or Ge aren't listed.", "this_charge's_mean_energy_over_the_stablest_at_mid-gap_eV": {"r²SCAN": 0.0, "HSE06": 0.0}, "mean_barrier_eV": {"r²SCAN": 2.52, "r²SCAN+rVV10": 2.47, "PBEsol": 2.59, "HSE06": 2.62, "DD-PBE0": 2.51}, "methods_spread_percent_of_r²SCAN's": 6, "methods_agree_on_the_cells'_order": false, "rates": {"about": "log₁₀ of the rate a second of such a move, from each method's mean barrier, with an assumed prefactor of 10¹³ a second, no field, and the film and the charge unchanged. An error of 0.2 eV is 1.5 powers of ten at 400 °C.", "100 °C": {"r²SCAN": -21.0, "r²SCAN+rVV10": -20.4, "PBEsol": -22.0, "HSE06": -22.4, "DD-PBE0": -20.9, "r²SCAN's_slowest_and_fastest_cells": [-23.0, -19.1]}, "400 °C": {"r²SCAN": -5.9, "r²SCAN+rVV10": -5.5, "PBEsol": -6.4, "HSE06": -6.6, "DD-PBE0": -5.8, "r²SCAN's_slowest_and_fastest_cells": [-6.9, -4.8]}}, "by_cell": {"cell 1": {"search": "14 paths that a learned potential proposed, 271 pulls (71 of them drawing together atoms of the film that had lost a bond) and 14 bands met 181 sites and 42 converged saddles, in 11,484 force calls, of which the last 3,756 gained little or nothing.", "barrier_eV": {"r²SCAN": 2.66, "r²SCAN+rVV10": 2.58, "PBEsol": 3.06, "HSE06": 2.8, "DD-PBE0": 2.3}, "r²SCAN": {"lowest_site": {"film's_bonds_changed": {"broken": {"Si–O": 2}}, "neighbours_Å": "O 1.90, O 1.92, Si 2.38, Si 2.40", "guest's_Bader_charge_e": -0.02, "cell's_moment_μB": 2.0, "guest's_Hirshfeld_moment_μB": 1.49, "highest_filled_level": {"over_the_film's_valence_edge_eV": 2.32, "share_on_the_guest": 0.58}, "lowest_empty_level": {"over_the_film's_valence_edge_eV": 4.02, "share_on_the_guest": 0.63}, "film's_strain_energy_eV": 9.4, "atoms_within_3.6_Å_of_the_guest_xyz": "O -0.55 -1.18 -1.38; O 0.73 1.18 1.33; Si -1.90 0.26 1.40; Si 0.40 1.76 -1.58; Si 0.78 2.77 0.94; O -1.93 -1.21 2.15; O 1.13 2.88 -0.65; O -3.18 0.51 0.46; O 1.44 1.29 -2.73; O -0.93 2.40 -2.22; Si -0.92 -2.47 -2.28; O -2.01 1.36 2.62"}, "highest_top": {"distance_from_the_lowest_site_Å": 7.6, "film's_bonds_changed_since_then": {"made": {"Si–O": 2}}, "neighbours_Å": "O 2.04, Si 2.35", "guest's_Bader_charge_e": 0.05, "cell's_moment_μB": 2.0, "guest's_Hirshfeld_moment_μB": 1.86, "highest_filled_level": {"over_the_film's_valence_edge_eV": 3.45, "share_on_the_guest": 0.84}, "lowest_empty_level": {"over_the_film's_valence_edge_eV": 4.67, "share_on_the_guest": 0.72}, "film's_strain_energy_eV": 2.11, "atoms_within_3.6_Å_of_the_guest_xyz": "O 1.56 -0.28 1.28; Si 2.05 1.12 0.19; O -1.15 2.28 0.90; O 2.31 1.49 -1.41; O -2.44 -0.70 1.80; O 1.59 2.47 1.06; Si 1.26 -0.47 2.88; O 1.55 -1.90 -2.13; O 1.07 -3.15 0.17; O -0.13 -1.28 3.09; Si -1.51 -1.85 2.48; Si 0.18 3.25 1.18; O -1.26 -2.96 1.34"}, "hops": [{"top_eV": 2.15, "top_is": "the highest point of a pull or a band, as no saddle converged", "neighbours_at_the_top_Å": "O 1.98, O 2.18, Si 2.40", "next_site_eV": 0.73, "neighbours_there_Å": "O 1.93, O 2.22, Si 2.26", "guest_moves_Å": 3.6, "film's_largest_move_Å": 1.6, "lesser_sites_passed": 2}, {"top_eV": 2.58, "neighbours_at_the_top_Å": "O 2.18, Si 2.35, O 2.39, O 2.42", "next_site_eV": 1.54, "neighbours_there_Å": "O 1.91, Si 2.26, O 2.29", "guest_moves_Å": 1.2, "film's_largest_move_Å": 1.8, "lesser_sites_passed": 1}, {"top_eV": 2.47, "neighbours_at_the_top_Å": "O 2.10, O 2.34, Si 2.35, O 2.42", "next_site_eV": 0.96, "neighbours_there_Å": "O 1.93, O 2.26, Si 2.27, O 2.58", "guest_moves_Å": 1.9, "film's_largest_move_Å": 1.1, "lesser_sites_passed": 1}, {"top_eV": 2.64, "neighbours_at_the_top_Å": "Si 2.30, O 2.42, O 2.43, O 2.49, O 2.57, O 2.67", "next_site_eV": 0.99, "neighbours_there_Å": "O 1.87, O 2.02, Si 2.36, Si 2.38", "guest_moves_Å": 5.3, "film's_largest_move_Å": 1.4, "lesser_sites_passed": 6}, {"top_eV": 2.66, "neighbours_at_the_top_Å": "O 2.04, Si 2.35", "next_site_eV": 0.53, "neighbours_there_Å": "O 1.90, O 2.21, Si 2.29, O 2.56", "guest_moves_Å": 2.9, "film's_largest_move_Å": 1.5, "lesser_sites_passed": 1}, {"top_eV": 1.53, "top_is": "the highest point of a pull or a band, as no saddle converged", "neighbours_at_the_top_Å": "O 1.82, Si 2.34, O 2.36", "next_site_eV": 0.87, "neighbours_there_Å": "O 1.91, O 2.13, Si 2.24, O 2.40", "guest_moves_Å": 1.7, "film's_largest_move_Å": 2.3, "lesser_sites_passed": 2}], "film's_bonds_changed_at_the_end": {"broken": {"Si–O": 1}, "made": {"Si–O": 2}}, "lasting_change_in_the_film_eV": 0.0}}, "cell 2": {"search": "10 paths that a learned potential proposed, 294 pulls (38 of them drawing together atoms of the film that had lost a bond) and 8 bands met 164 sites and 47 converged saddles, in 11,798 force calls, of which the last 3,754 gained little or nothing.", "barrier_eV": {"r²SCAN": 2.38, "r²SCAN+rVV10": 2.35, "PBEsol": 2.12, "HSE06": 2.44, "DD-PBE0": 2.73}, "r²SCAN": {"lowest_site": {"film's_bonds_changed": {"broken": {"Si–O": 1}}, "neighbours_Å": "O 1.92, Si 2.23, O 2.24", "guest's_Bader_charge_e": 0.0, "cell's_moment_μB": 2.0, "guest's_Hirshfeld_moment_μB": 1.75, "highest_filled_level": {"over_the_film's_valence_edge_eV": 3.29, "share_on_the_guest": 0.68}, "lowest_empty_level": {"over_the_film's_valence_edge_eV": 4.64, "share_on_the_guest": 0.78}, "film's_strain_energy_eV": 5.23, "atoms_within_3.6_Å_of_the_guest_xyz": "O -0.71 -0.97 -1.49; Si 2.13 -0.66 -0.03; O 0.71 1.42 1.58; O 0.28 -2.66 1.35; O 0.31 2.06 -2.40; O 2.87 -0.18 1.38; Si 0.01 -1.64 -2.77; O 2.97 0.05 -1.24; Si 2.38 1.26 1.85; O -0.25 3.26 0.00; Si -0.01 2.93 1.57; O 2.43 -2.27 -0.07; O -2.78 1.87 0.73; Si -0.70 3.01 -1.56"}, "highest_top": {"distance_from_the_lowest_site_Å": 7.9, "film's_bonds_changed_since_then": {"broken": {"Si–O": 1}, "made": {"Si–O": 1}}, "neighbours_Å": "O 1.88, Si 2.34, O 2.41, Si 2.45, O 2.50", "guest's_Bader_charge_e": -0.07, "cell's_moment_μB": 0.0, "guest's_Hirshfeld_moment_μB": 0.02, "highest_filled_level": {"over_the_film's_valence_edge_eV": 2.31, "share_on_the_guest": 0.72}, "lowest_empty_level": {"over_the_film's_valence_edge_eV": 3.91, "share_on_the_guest": 0.71}, "film's_strain_energy_eV": 7.49, "atoms_within_3.6_Å_of_the_guest_xyz": "O -0.85 -1.41 -0.91; Si 1.65 -1.50 0.72; O -0.54 1.28 1.97; Si 1.12 0.72 2.06; O 1.59 1.74 0.82; O 2.17 -0.60 2.00; O 1.95 1.94 -1.77; O -2.11 2.49 0.27; Si -1.08 -3.01 -0.87; O 2.81 -1.75 -0.40; Si 2.73 1.92 -0.33; Si -1.45 2.62 1.75; O 1.34 -3.04 1.18"}, "hops": [{"top_eV": 2.27, "neighbours_at_the_top_Å": "O 2.03, O 2.17", "next_site_eV": 0.99, "neighbours_there_Å": "O 1.91, O 2.21, Si 2.26", "guest_moves_Å": 2.8, "film's_largest_move_Å": 1.5, "lesser_sites_passed": 3}, {"top_eV": 1.95, "neighbours_at_the_top_Å": "O 1.85, Si 2.26", "next_site_eV": 0.76, "neighbours_there_Å": "O 1.87, O 2.11, Si 2.28", "guest_moves_Å": 3.3, "film's_largest_move_Å": 1.9}, {"top_eV": 2.37, "neighbours_at_the_top_Å": "O 1.88, Si 2.29, O 2.59, Si 2.81", "next_site_eV": 2.2, "neighbours_there_Å": "O 1.85, O 2.20, Si 2.34, Si 2.48", "guest_moves_Å": 2.9, "film's_largest_move_Å": 1.9, "lesser_sites_passed": 2}, {"top_eV": 2.38, "neighbours_at_the_top_Å": "O 1.88, Si 2.34, O 2.41, Si 2.45, O 2.50", "next_site_eV": 0.73, "neighbours_there_Å": "O 1.88, O 2.13, Si 2.26", "guest_moves_Å": 1.5, "film's_largest_move_Å": 1.5, "lesser_sites_passed": 2}, {"top_eV": 1.94, "neighbours_at_the_top_Å": "O 1.77, Si 2.30, Si 2.35, O 2.65", "next_site_eV": 1.34, "neighbours_there_Å": "O 1.71, Si 2.31, Si 2.35, O 2.54, O 2.69", "guest_moves_Å": 1.7, "film's_largest_move_Å": 2.1}], "film's_bonds_changed_at_the_end": {"broken": {"Si–O": 2}, "made": {"Si–O": 1}}, "lasting_change_in_the_film_eV": 0.0}}}, "doubts": ["Some of these results are doubtful; see the notes after them."], "notes_on_the_results": {"doubts": ["At the highest top in cell 1, the state in r²SCAN+rVV10 and DD-PBE0 has a moment of about 4 μB, but the structure was found with 2.", "At the highest top in cell 1, the program questions the state or energy in r²SCAN+rVV10 and PBEsol (changed_orbitals).", "At the highest top in cell 2, the state in r²SCAN, r²SCAN+rVV10 and PBEsol has a moment of about 0 μB, but the structure was found with 2."]}, "run_times": ["further relaxations at one charge, in r²SCAN at the searches' cutoff, in our DFT code, 2 runs (109 atoms): 231 to 263 s each on one H100.", "a stretch of the search for hops, in r²SCAN at the searches' cutoff, in our DFT code, 4 runs (109 atoms): 1,063 to 2,234 s each on one H100.", "searches for saddles and their ends with a learned potential, and not DFT, 4 runs (109 atoms): 350 to 633 s each on one shared H100.", "saddles from proposed paths, in r²SCAN at the searches' cutoff, in our DFT code, 2 runs (109 atoms): 855 to 890 s each on one H100.", "single points in r²SCAN, with the search for lower states, in our DFT code, 6 runs (108 to 109 atoms): 414 to 1,013 s each on 8 vCPUs (AMD EPYC 9755).", "single points in r²SCAN, then r²SCAN+rVV10, then PBEsol, with the search for lower states, in our DFT code, 6 runs (109 atoms): 306 to 797 s each on 8 vCPUs (AMD EPYC 9755).", "single points in HSE06, then DD-PBE0, with the search for lower states, in our DFT code, 6 runs (109 atoms): 44 to 88 s each on one H100.", "relaxations of the film with the guest taken out, in r²SCAN at the searches' cutoff, in our DFT code, 2 runs (108 atoms): 260 to 273 s each on 4 vCPUs (AMD EPYC 9755)."]}